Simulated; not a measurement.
{"formula": "Ba3PdAl10O20", "space_group": "C2/m", "property": "Seebeck coefficient against doping and temperature", "of": {"carriers": "electrons"}, "method": {"name": "Boltzmann equation at a constant relaxation time, on r²SCAN's bands with spin–orbit coupling", "program": "The DFT code and BoltzTraP2 26.3.1", "known_error": "In our only tests with gaps over 1 eV in r²SCAN, on three oxides and TiCoSb, whose gaps reach 2.2 eV, it fell short of all 14 measured coefficients, typically by a third. Our checks add no k-points between the lines that a note describes, so a value can occasionally be off by several times what they show, above all where many bands cross near an edge, as in a supercell."}, "notes": ["Each mass is that of one parabolic band with as many electrons and the same conductivity or Seebeck coefficient.", "The values without an axis are for grains of all orientations side by side. In so low a symmetry the axes are the conductivity's principal ones, which are found anew at each doping and temperature.", "While one sign of carrier conducts, the coefficient depends on how the relaxation time changes with energy, and not on its length. The second set of values has scattering in proportion to the density of states, which in doped crystals missed measurements by more, nearly always falling short, and sometimes had the wrong sign.", "The highest power factor is sought among the dopings of 10¹⁷ to 10²¹ per cm³ that give the coefficient the carriers' own sign, and leave the Fermi level within 0.5 eV of the gap.", "Doping only moves the Fermi level in the static crystal's bands, which is crude at 10²¹ per cm³. Phonon drag and polarons are left out, and whether the crystal can be so doped or so heated isn't calculated.", "The remaining notes are on the crystal's structure and ground state.", "In our tests on compounds of Rh, Ir, Pd, Pt or Au with oxygen or a halogen, the gap in r²SCAN was typically 30 to 50% narrower than HSE06's, which may itself be too wide."], "caution": "Some of these results are doubtful; see the notes after them.", "structure": {"cell": {"a": 15.597, "b": 11.328, "c": 5.031, "beta": 107.85}, "sites": [["Ba", "2a", 0, 0, 0], ["Ba", "4i", 0.2773, 0, 0.2553], ["Pd", "2b", 0, 0.5, 0], ["Al", "4h", 0, 0.3651, 0.5], ["Al", "8j", 0.1357, 0.287, 0.1647], ["Al", "8j", 0.147, 0.14, 0.6605], ["O", "4i", 0.1066, 0, 0.5331], ["O", "4i", 0.436, 0, 0.5967], ["O", "8j", 0.0702, 0.3753, 0.8817], ["O", "8j", 0.0855, 0.2553, 0.4344], ["O", "8j", 0.138, 0.1518, 0.999], ["O", "8j", 0.2387, 0.3563, 0.3085]], "relaxed_in": "r²SCAN", "starting_structure": "a guess, made by putting other elements into another crystal's structure, and relaxing or resizing it with learned potentials"}, "values": {"net_doping_per_cm3": [1e+18, 1e+19, 1e+20, 1e+21], "seebeck_coefficient_microvolt_per_K": {"300 K": [-733, -534, -334, -119], "600 K": [-746, -548, -348, -139], "900 K": [-782, -584, -385, -188]}, "seebeck_coefficient_with_scattering_by_density_of_states_microvolt_per_K": {"300 K": [-740, -541, -342, -130], "600 K": [-783, -585, -386, -190], "900 K": [-853, -655, -457, -269]}, "seebeck_coefficient_by_axis_microvolt_per_K": {"best conducting": {"300 K": [-731, -533, -333, -118], "600 K": [-738, -540, -340, -127], "900 K": [-757, -558, -359, -154]}, "second": {"300 K": [-736, -538, -338, -122], "600 K": [-742, -544, -344, -132], "900 K": [-762, -564, -364, -160]}, "third": {"300 K": [-731, -533, -333, -117], "600 K": [-783, -584, -386, -193], "900 K": [-868, -670, -473, -288]}}, "conductivity_over_relaxation_time_1e18_per_ohm_m_s": {"300 K": [0.00035, 0.0035, 0.035, 0.29], "600 K": [0.00019, 0.0019, 0.019, 0.16], "900 K": [0.00015, 0.0015, 0.015, 0.13]}, "conductivity_over_relaxation_time_by_axis_1e18_per_ohm_m_s": {"best conducting": {"300 K": [0.00058, 0.0057, 0.056, 0.46], "600 K": [0.00031, 0.003, 0.03, 0.25], "900 K": [0.00022, 0.0022, 0.021, 0.18]}, "second": {"300 K": [0.00033, 0.0033, 0.033, 0.27], "600 K": [0.00018, 0.0018, 0.018, 0.15], "900 K": [0.00013, 0.0013, 0.013, 0.11]}, "third": {"300 K": [0.00015, 0.0015, 0.015, 0.12], "600 K": [9e-05, 0.0009, 0.0089, 0.076], "900 K": [9.3e-05, 0.00093, 0.0093, 0.092]}}, "fermi_level_above_the_conduction_band_bottom_eV": {"300 K": [-0.2, -0.14, -0.08, -0.01], "600 K": [-0.42, -0.3, -0.18, -0.05], "900 K": [-0.64, -0.46, -0.28, -0.08]}, "conductivity_mass_in_electron_masses": {"300 K": [80, 80, 81, 98], "600 K": [150, 150, 150, 180], "900 K": [190, 190, 190, 220]}, "seebeck_mass_in_electron_masses": {"300 K": [6.4, 6.4, 6.2, 4.5], "600 K": [3.5, 3.5, 3.5, 2.7], "900 K": [3.1, 3.1, 3.1, 2.9]}, "highest_power_factor_over_relaxation_time_1e10_W_per_m_K2_s": {"300 K": 0.58, "600 K": 0.37, "900 K": 0.45}, "doping_at_that_power_factor_per_cm3": {"300 K": 4e+20, "600 K": 5e+20, "900 K": 1e+21}, "seebeck_coefficient_at_that_power_factor_microvolt_per_K": {"300 K": -203, "600 K": -205, "900 K": -191}, "gap_of_these_bands_eV": 2.55}, "ground_state": {"method": "r²SCAN", "program": "dft", "energy_above_hull_meV_per_atom": 0, "magnetic_order": "none"}, "notes_on_the_results": {"notes": ["The electrons are so heavy that they may hop rather than move in bands, which the calculation assumes.", "The bands have a gap of 2.55 eV, against a gap of 2.54 eV without spin–orbit coupling.", "Within 0.3 eV of their bottom, the conduction bands have minima at the zone-boundary point k = (1, 0, −0.5) (one valley) and at the zone-boundary point k = (0, 0, 0.5) (one valley, 0.23 eV higher). Here k is in the reciprocal axes of the conventional cell. Valleys with a barrier of under 15 meV between them count as one. Where two bands cross, the interpolation can make the crossing look like a valley.", "The sums count the calculated bands' states within 1.2 eV of the band edges, with BoltzTraP2's limit on the Fermi function's argument (fd._FD_XMAX) set to 60. For the second set, our script finds the mean squared velocity at each energy in bins of 0.005 meV, on up to eight randomly shifted k-meshes.", "BoltzTraP2 interpolated the bands from 605 k-points that symmetry leaves distinct, and misses further points near the edges by about 1 meV. The crystal's lattice planes lie up to 9.0 Å apart, so each k-point near a band edge was put on a line of 16 across the zone, at right angles to those planes. As a check, the sums were repeated with lines of half as many, with other random shifts. That changes the given tables of Seebeck coefficients and conductivities by 1% or less, with a coefficient's size taken as at least 86 μV/K and at most 500."]}, "run_times": {"this_property": ["r²SCAN+SOC single point with band energies, 2 runs (34 atoms, 24 k-points): 59 s (bands at 34 k-points) and 63 s (bands at 100 k-points) on 16 vCPUs.", "r²SCAN+SOC single point with band energies, 3 runs (34 atoms, 24 k-points, bands at 171 k-points): 4.9 to 6.5 min each on 16 vCPUs (Intel Xeon), summing to 18 min.", "BoltzTraP2, band interpolation and Boltzmann transport, 2 runs (34 atoms, 12 bands): 13 s (245 irreducible k-points) and 15 s (605 irreducible k-points) on 4 vCPUs (AMD EPYC).", "BoltzTraP2, band interpolation and search for valleys (34 atoms, 12 bands, 98 irreducible k-points): 2 s on 4 vCPUs (AMD EPYC).", "Together these used 5.3 vCPU-hours."]}}